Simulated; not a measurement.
{"material": "amorphous La₂₂Ta₂₂Te₅₆ oxide", "family": "optical oxide films and glasses", "design": {"base": "Te", "second": "Ta", "second_percent": 22, "third": "La", "third_percent": 22, "fourth": null, "fourth_percent": 0}, "nominal_atomic_percent": {"La": 7.33, "O": 66.67, "Ta": 7.33, "Te": 18.67}, "method": "One cell of this glass, which learned potentials quenched from the melt and DFT then relaxed. One cell's values scatter about the glass's. Springs kept the hot anions from pairing. So fast a quench leaves more disorder than a real glass has, and the composition may really crystallise or unmix. VASP then calculated the cells in r²SCAN+rVV10 at one k-point, without spin. A cell counts as relaxed if no force is over 0.15 eV/Å. A learned potential proposes how the ions follow a strain or a field, and directions in which it slides are pinned. That can leave one cell's modulus a fifth too high. The moduli are Voigt's averages, an upper bound. Neighbours are counted within 1.32 times the cation's usual distance to its three nearest anions, and their means are over the cations. The mean bond length averages each kind of bond's median. The formation energy is from the elements' crystals and molecules, whose runs had their own cutoff and k-meshes, with no correction. The electrons' responses are plain r²SCAN's. The spectrum is of independent electrons on a finer mesh, with the empty bands raised by HSE06's shift. Tauc's line is fitted where α is 30,000 to 200,000 per cm, and no gap is given where it ends well below the cells' lowest transitions. The index is at 633 nm, from ε∞ in a finite field, with that spectrum's dispersion.", "check_against_measurements": {"summary": "Against measurements on dense films and bulk glasses of oxides and oxynitrides, this method's mean error, and its root-mean-square error in a change, were: density 1% low and 5% (45 cases); Young's modulus 18% low and 21% (29 cases); index 1% high and 3% (34 cases); dielectric constant κ 3% low and 37% (76 cases); Tauc gap 13% low and 23% (31 cases, and 1 with no value). Over amorphous materials of all sorts, they were 1% high and 2% for 50 bond lengths, and 1% high and 13% for 53 coordination numbers. No formation energy or thermal conductivity was compared.", "properties": {"density": {"bar": "met", "least_change_taken_as_resolved": "12%"}, "Young's modulus": {"bar": "missed, with an error in a change of 21% (23% among films), against a bar of 11% and 64% for predicting no change", "least_change_taken_as_resolved": "26%"}, "refractive index": {"bar": "missed, with an error in a change of 4.1% among films, against a bar of 3.5% and 19% for predicting no change", "least_change_taken_as_resolved": "7%"}, "dielectric constant κ": {"bar": "missed, with an error in a change of 37% (45% among films), against a bar of 15% and 90% for predicting no change", "least_change_taken_as_resolved": "57%"}, "Tauc gap": {"bar": "missed, with an error in a change of 23%, against a bar of 9% and 39% for predicting no change", "least_change_taken_as_resolved": "26%"}, "mean bond length": {"bar": "missed, with an error in a change of 2.7% among films, against a bar of 2% and 22% for predicting no change", "least_change_taken_as_resolved": "4%"}, "mean coordination number": {"bar": "missed, with an error in a change of 13% (15% among films), against a bar of 10% and 69% for predicting no change", "least_change_taken_as_resolved": "17%"}}}, "atoms_in_the_cell": {"La": 7, "O": 64, "Ta": 7, "Te": 18}, "density_g_per_cm3": 6.191, "youngs_modulus_gpa": 62.14, "mean_coordination": 5.219, "mean_bond_length_angstrom": 2.186, "formation_energy_ev_per_atom": -2.136, "static_dielectric_constant": 22.153, "refractive_index": 2.107, "tauc_gap_ev": 3.697, "bulk_modulus_gpa": 49.389, "shear_modulus_gpa": 24.08, "electronic_dielectric_constant": 4.227, "hse06_gap_between_levels_at_gamma_ev": 3.761, "failures": [], "structure_from_the_learned_potential": {"cubic_cell_side_angstrom": 11.528, "positions_angstrom": {"La": [[1.375, 8.419, 2.311], [10.382, 5.64, 9.047], [11.153, 1.897, 9.911], [5.434, 9.57, 9.229], [3.927, 2.246, 10.671], [10.142, 0.687, 6.324], [9.198, 2.94, 3.465]], "O": [[11.078, 2.345, 4.853], [8.787, 2.091, 10.515], [3.913, 4.666, 10.08], [9.561, 5.262, 2.07], [1.681, 6.4, 9.34], [3.229, 2.854, 7.783], [0.852, 8.608, 11.156], [9.344, 1.292, 1.539], [5.561, 5.513, 4.02], [3.076, 11.368, 2.452], [3.938, 5.52, 7.658], [10.985, 3.799, 11.415], [9.761, 3.302, 8.479], [1.923, 8.811, 4.633], [0.741, 10.667, 0.965], [9.524, 6.932, 7.197], [10.687, 6.441, 11.383], [0.1, 6.443, 3.106], [8.313, 7.975, 0.254], [10.195, 8.325, 9.456], [2.239, 0.746, 0.007], [0.604, 1.679, 7.675], [1.6, 3.376, 9.775], [6.391, 2.811, 10.426], [2.962, 4.814, 3.26], [9.844, 9.773, 7.208], [4.535, 7.324, 9.775], [2.121, 1.963, 3.978], [0.719, 10.957, 3.467], [5.548, 10.977, 2.823], [2.732, 3.288, 0.933], [5.993, 0.486, 5.321], [0.165, 3.628, 2.596], [0.254, 10.926, 9.697], [5.179, 7.718, 5.421], [7.127, 9.387, 5.931], [7.069, 1.656, 7.962], [7.871, 3.607, 1.108], [9.744, 10.216, 11.123], [1.507, 5.857, 1.04], [3.11, 9.584, 0.63], [0.702, 10.821, 6.263], [10.415, 8.219, 4.917], [6.362, 7.486, 7.915], [2.756, 0.411, 9.175], [10.594, 8.558, 1.773], [2.743, 9.174, 9.575], [5.195, 3.922, 1.709], [4.889, 11.249, 10.827], [9.248, 0.236, 4.064], [8.34, 2.423, 5.657], [9.668, 0.444, 8.597], [8.211, 5.011, 9.716], [5.799, 9.166, 0.741], [6.381, 6.417, 1.285], [3.662, 7.421, 2.899], [4.707, 10.341, 7.171], [6.895, 2.074, 3.087], [4.889, 1.245, 1.245], [7.655, 10.004, 9.207], [9.695, 5.078, 4.737], [6.98, 4.155, 7.5], [7.951, 10.293, 1.881], [0.802, 4.842, 7.514]], "Ta": [[4.564, 10.716, 1.061], [1.709, 10.538, 10.682], [11.253, 5.045, 1.163], [9.46, 10.206, 9.203], [2.267, 4.548, 8.522], [7.974, 3.314, 9.085], [10.255, 8.354, 11.478]], "Te": [[9.622, 11.087, 2.352], [5.223, 5.678, 9.046], [5.376, 10.229, 5.435], [7.468, 1.92, 0.346], [1.448, 0.678, 1.933], [2.553, 7.52, 10.585], [3.865, 6.334, 4.393], [7.221, 8.381, 1.713], [2.378, 1.15, 7.47], [1.961, 10.645, 4.902], [6.674, 4.88, 2.347], [3.334, 4.981, 1.36], [1.021, 3.433, 4.319], [6.937, 7.447, 6.158], [5.197, 1.338, 3.199], [10.832, 8.206, 6.755], [9.822, 6.577, 3.649], [6.622, 2.569, 6.39]]}}, "structure_relaxed_by_dft": {"cubic_cell_side_angstrom": 11.425, "positions_angstrom": {"La": [[1.212, 8.413, 2.554], [10.441, 5.736, 8.426], [11.052, 1.862, 9.938], [5.367, 9.41, 9.124], [3.813, 2.188, 10.519], [9.763, 0.945, 6.478], [9.189, 2.83, 3.362]], "O": [[10.899, 2.246, 4.943], [8.753, 2.39, 10.406], [3.852, 4.588, 10.048], [9.587, 5.271, 2.365], [1.666, 6.375, 9.195], [3.193, 2.725, 8.003], [0.785, 8.431, 11.036], [9.611, 0.992, 1.682], [5.426, 5.489, 4.128], [2.984, 0.26, 2.088], [3.985, 5.424, 7.655], [10.806, 3.317, 0.39], [9.698, 3.155, 8.092], [2.28, 9.222, 4.493], [0.62, 10.642, 0.859], [10.277, 7.091, 6.313], [10.555, 6.034, 11.062], [0.391, 6.48, 3.843], [8.156, 7.757, 0.218], [10.081, 7.999, 9.218], [1.805, 0.915, 11.124], [0.594, 1.659, 7.729], [1.321, 3.595, 9.74], [6.292, 2.779, 10.241], [2.912, 4.593, 3.365], [9.946, 9.818, 7.065], [4.486, 7.21, 9.777], [2.044, 1.984, 4.386], [0.752, 11.106, 3.294], [5.311, 10.977, 2.823], [2.691, 3.137, 0.985], [6.034, 0.524, 5.304], [0.216, 3.609, 2.8], [0.197, 10.572, 9.411], [4.881, 7.675, 5.404], [6.973, 9.213, 5.819], [7.243, 1.636, 7.704], [7.725, 3.7, 1.059], [9.68, 9.835, 10.979], [1.384, 5.688, 1.249], [2.979, 9.495, 0.707], [0.809, 10.981, 6.049], [10.823, 8.984, 4.497], [6.21, 7.329, 7.805], [2.701, 0.178, 9.029], [10.491, 7.965, 1.695], [2.729, 9.005, 9.546], [5.119, 3.785, 1.914], [4.699, 11.096, 10.69], [9.04, 0.233, 4.216], [8.003, 2.682, 5.42], [9.496, 0.392, 8.762], [8.321, 5.104, 9.217], [5.714, 9.038, 0.807], [6.216, 6.265, 1.353], [3.398, 7.195, 2.944], [4.691, 10.343, 7.13], [6.939, 1.951, 2.888], [5.058, 1.271, 1.057], [7.615, 9.72, 9.005], [9.934, 4.72, 4.986], [6.659, 4.084, 7.458], [7.859, 10.113, 1.952], [0.968, 4.793, 7.225]], "Ta": [[4.469, 10.588, 1.046], [1.606, 10.396, 10.502], [11.029, 4.906, 1.196], [9.429, 9.956, 9.062], [2.271, 4.527, 8.456], [7.991, 3.347, 8.817], [10.132, 7.979, 11.299]], "Te": [[9.553, 10.79, 2.648], [5.227, 5.589, 9.072], [5.291, 10.228, 5.376], [7.368, 2.026, 0.238], [1.23, 0.877, 1.671], [2.486, 7.394, 10.558], [3.65, 6.171, 4.462], [7.17, 8.244, 1.724], [2.319, 1.078, 7.418], [2.093, 11.09, 4.641], [6.585, 4.814, 2.463], [3.193, 4.854, 1.477], [0.879, 3.471, 4.577], [6.627, 7.315, 6.003], [5.155, 1.505, 2.978], [11.338, 8.792, 6.256], [10.004, 6.426, 4.272], [6.373, 2.521, 6.279]]}}, "run_times": ["melt and quench on the learned potential PET-MAD-S 1.6 (with VASP's single points, to correct its pressure), 6 runs (96 to 102 atoms): 7,260 to 7,809 s each on 4 vCPUs (AMD EPYC).", "r²SCAN+rVV10 relaxation in VASP, 6 runs (96 to 102 atoms): 944 to 4,084 s each on 16 vCPUs (AMD EPYC, Intel Xeon).", "r²SCAN response to a field in VASP, 4 runs (96 to 102 atoms): 1,456 to 4,904 s each on 16 vCPUs (AMD EPYC, Intel Xeon).", "r²SCAN response to a field in VASP (again, by damped steps, as the Born charges had missed their sum rule) (99 atoms): 7,509 s on 16 vCPUs (AMD EPYC).", "r²SCAN+rVV10 force constants in VASP, 4 runs (96 to 102 atoms): 631 to 1,567 s each on 16 vCPUs (AMD EPYC, Intel Xeon).", "r²SCAN+rVV10 elastic constants in VASP, 6 runs (96 to 102 atoms): 1,095 to 1,727 s each on 16 vCPUs (AMD EPYC, Intel Xeon).", "HSE06 levels in VASP, 4 runs (96 to 102 atoms): 346 to 447 s each on 16 vCPUs (AMD EPYC, Intel Xeon).", "r²SCAN optical spectrum in VASP, 4 runs (96 to 102 atoms): 645 to 1,144 s each on 16 vCPUs (AMD EPYC, Intel Xeon)."]}